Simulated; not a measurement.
{"formula": "Tl2Ca3O6", "space_group": "Pbam", "property": "effective masses", "method": {"name": "r²SCAN without spin–orbit coupling or phonons, as the bare bands' conductivity masses, averaged over each edge's carriers at 300 K", "program": "The DFT code and BoltzTraP2 26.3.1", "known_error": "In our tests against HSE06 with spin–orbit coupling, r²SCAN's mean masses were 8% off for the electrons of 12 semiconductors and 13% off for the holes of nine, which were mostly too light."}, "notes": ["A carrier's mass is the harmonic mean over directions.", "The distance to the next band is the least at one k-point, among the states within 0.1 eV of the edge."], "structure": {"cell": {"a": 11.266, "b": 16.521, "c": 3.337}, "sites": [["Tl", "4g", 0.0851, 0.1481, 0], ["Tl", "4g", 0.1348, 0.5454, 0], ["Ca", "4h", 0.1036, 0.3539, 0.5], ["Ca", "4h", 0.1339, 0.9595, 0.5], ["Ca", "4h", 0.1717, 0.7256, 0.5], ["O", "2a", 0, 0, 0], ["O", "2d", 0, 0.5, 0.5], ["O", "4g", 0.0535, 0.6599, 0], ["O", "4g", 0.191, 0.2613, 0], ["O", "4g", 0.2188, 0.4321, 0], ["O", "4h", 0.0421, 0.8333, 0.5], ["O", "4h", 0.2156, 0.0956, 0.5]], "relaxed_in": "r²SCAN", "starting_structure": "a measured one from the Crystallography Open Database"}, "values": {"electron_mass_mₑ": 0.35, "electron_masses_by_direction_mₑ": {"along b": 0.29, "along c": 0.38, "along a": 0.42}, "electron_density_of_states_mass_mₑ": 0.35, "effective_density_of_conduction_states_at_300_K_per_cm3": 5.2e+18, "conduction_bottom_at": "Γ", "distance_to_the_next_conduction_band_eV": 0.68, "hole_mass_mₑ": 1.4, "hole_masses_by_direction_mₑ": {"along b": 0.8, "along a": 1.7, "along c": 2.8}, "hole_density_of_states_mass_mₑ": 1.7, "effective_density_of_valence_states_at_300_K_per_cm3": 5.7e+19, "valence_top_at": "Γ", "distance_to_the_next_valence_band_eV": 0.12}, "ground_state": {"method": "r²SCAN", "program": "dft", "energy_above_hull_meV_per_atom": 0, "magnetic_order": "none"}, "notes_on_the_results": {"notes": ["The remaining notes are on the crystal's structure and ground state.", "At its size, the gap in r²SCAN is typically 20 to 40% too narrow, by our tests, and can be under half the real one."]}, "run_times": {"this_property": ["r²SCAN single point with band energies, 6 runs (44 atoms, 20 k-points): from 17 s (bands at 24 k-points) to 1.8 min (bands at 320 k-points) on 16 vCPUs (AMD EPYC), summing to 6.7 min.", "BoltzTraP2, band interpolation and Boltzmann transport (44 atoms, 8 bands, 621 irreducible k-points): 9 s on 4 vCPUs (AMD EPYC).", "Together these used 1.8 vCPU-hours."]}}